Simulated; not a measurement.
{"formula": "RuRh2Pt", "space_group": "I-4m2", "property": "band gap", "method": {"name": "HSE06, without phonons or spin–orbit coupling", "program": "dft", "known_error": "In our tests HSE06 closed several narrow gaps, of up to 0.3 eV, and an optical one of 0.75 eV. A zero can also be false where the real crystal has a lower symmetry."}, "values": {"band_gap_eV": 0.0, "band_gap_with_spin_orbit_eV": null}, "structure": {"cell": {"a": 3.817, "c": 7.7}, "sites": [["Ru", "2a", 0, 0, 0], ["Rh", "2b", 0, 0, 0.5], ["Rh", "2c", 0, 0.5, 0.25], ["Pt", "2d", 0, 0.5, 0.75]], "relaxed_in": "r²SCAN", "starting_structure": "a calculated one from the Alexandria database"}, "ground_state": {"method": "r²SCAN", "program": "dft", "energy_above_hull_meV_per_atom": 48, "band_gap_eV": 0.0, "band_gap_with_spin_orbit_eV": 0.0, "magnetic_order": "none"}, "notes_on_the_results": {"notes": ["HSE06 with spin–orbit coupling wasn't run, since so plain a metal would have no gap with it either.", "The remaining notes are on the crystal's structure and ground state.", "The crystal lies 48 meV per atom above another structure of this formula, one from our own calculations in space group P4/mmm."]}, "run_times": {"this_property": ["HSE06 single point with band energies (4 atoms, 245 k-points, bands at 8 k-points): 16 s on 16 vCPUs (AMD EPYC)."]}}